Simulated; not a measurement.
{"formula": "Cs3TlAu6S5", "space_group": "P31m", "property": "relaxed structure and formation energy", "method": {"name": "r²SCAN+rVV10", "program": "our DFT code"}, "notes": ["A learned potential took the relaxation's first steps, and DFT finished it. No distortion of lower symmetry was looked for, except any that an order of spins or orbitals brings, so the crystal may be unstable against one.", "The values with spin–orbit coupling rest on a further run, with no atom moved. All the others leave it out. In our tests on six compounds, our DFT code and VASP differed by 0.01 eV per atom on average in the coupling's effect on the formation energy.", "The hull is built from a list of measured and predicted phases of these elements, in the same method. Most of those were relaxed by a learned potential and then loosely by DFT, which in a few left the potential's cell as it was.", "In our tests the cohesive energies of 22 transition metals missed by 0.4 eV per atom on average, and a compound carries its elements' errors in proportion.", "Without spin–orbit coupling, which lowers free atoms of Tl, Pb, Bi and Po, the cohesive energy is too high.", "A label such as S1 counts that element's sites, in the structure's order.", "The formation energy is relative to bcc Cs, hcp Tl, fcc Au and orthorhombic S₈.", "Our list of phases has no other structure of this formula, so none was compared.", "The gap in r²SCAN+rVV10 is typically 20 to 30% too narrow, by our tests."], "values": {"formation_energy_eV_per_atom": -0.612, "energy_above_hull_meV_per_atom": 19, "cohesive_energy_eV_per_atom": 3.48, "band_gap_eV": 2.49, "gap_is_direct": false, "least_direct_gap_eV": 2.64, "density_g_per_cm3": 6.88, "volume_Å3_per_atom": 31.28, "magnetic_order": "none", "formation_energy_with_spin_orbit_eV_per_atom": -0.59, "band_gap_with_spin_orbit_eV": 2.4, "least_direct_gap_with_spin_orbit_eV": 2.55, "dimensions_of_bonding": 3, "is_polar": true, "nearest_neighbours_Å": {"Au–S": 2.31, "Tl–S": 3.01, "Cs–S": 3.48}, "neighbours": {"Cs": "5 S (2 at 3.48, 2 at 3.65 and 1 at 4.00 Å) and 8 Au at 3.64 to 4.01 Å", "Tl": "3 S at 3.01 Å [TlS₃ trigonal pyramid]", "Au": "2 S at 2.31 and 2.32 Å (177° apart) and 1 Au at 2.97 Å", "S1": "3 Au at 2.31 Å and 3 Cs at 3.48 Å [SAu₃Cs₃ octahedron, angles 78 to 102°]", "S2": "2 Au at 2.32 Å (80° apart), 1 Tl at 3.01 Å and 3 Cs (2 at 3.65 and 1 at 4.00 Å)"}, "lowest_mixture_of_other_formulas": [{"formula": "Cs4Au6S5", "space_group": "P31m", "share_of_atoms": 0.5, "formation_energy_eV_per_atom": -0.742, "structure_is_from": "the Materials Project"}, {"formula": "Tl2Au4S3", "space_group": "Pmmn", "share_of_atoms": 0.3, "formation_energy_eV_per_atom": -0.273, "structure_is_from": "the Materials Project"}, {"formula": "CsAuS", "space_group": "Cmcm", "share_of_atoms": 0.2, "formation_energy_eV_per_atom": -0.89, "structure_is_from": "the Materials Project"}], "energy_above_that_mixture_meV_per_atom": 19}, "structure": {"cell": {"a": 10.064, "c": 5.349}, "sites": [["Cs", "3c", 0.3855, 0, 0], ["Tl", "1a", 0, 0, 0.4148], ["Au", "6d", 0.1702, 0.7191, 0.5159], ["S", "2b", "1/3", "2/3", 0.2861], ["S", "3c", 0.7597, 0, 0.7493]], "relaxed_in": "r²SCAN+rVV10", "before_relaxation": {"source": "a calculated one, made by putting other elements into a structure from the Materials Project or the Crystallography Open Database and relaxing it with the learned potential PET-OMat", "space_group": "P31m", "cell": {"a": 10.329, "c": 5.824}, "sites": [["Cs", "3c", 0.3929, 0, 0], ["Tl", "1a", 0, 0, 0.4487], ["Au", "6d", 0.1704, 0.7149, 0.5253], ["S", "2b", "1/3", "2/3", 0.3148], ["S", "3c", 0.7514, 0, 0.7356]]}}, "notes_on_the_results": {"notes": ["No moments survive from a start with parallel spins.", "The band gap is indirect, from a point near k = (0.33, 0.25, 0.42) to a point near k = (0.65, −0.32, 0.06). The least direct gap lies at a point near k = (0.65, −0.33, 0.07). Here k is in the reciprocal axes of the conventional cell."], "on_the_method": {"known_error": "On compounds with a large volume per atom in our tests, it missed measured formation enthalpies by 0.06 eV per atom and volumes by 1.7% on average. Its competing phases and elements may have used any of our builds. Put on one zero, their energies agreed within 0.13 meV per atom in nine of ten, but about one magnetic run in fifty ended in another state."}}, "run_times": {"relaxation_and_ground_state": ["The learned potential PET-MAD, first guess at the structure, which DFT may not use (15 atoms): 13 s on 4 vCPUs (Intel Xeon).", "Our DFT code, r²SCAN+rVV10 single point, 2 runs (15 atoms): 15 s (16 k-points) and 16 s (24 k-points, spin-polarised) on 4 vCPUs.", "Our DFT code, r²SCAN+rVV10 relaxation, 2 runs (15 atoms): 8 s (112 k-points, 2 steps) and 11 s (24 k-points, 7 steps) on 16 vCPUs (AMD EPYC).", "Our DFT code, r²SCAN+rVV10 single point with band energies, 3 runs (15 atoms, 24 k-points): from 9 s (bands at 24 k-points) to 17 s (bands at 25 k-points) on 16 vCPUs, summing to 39 s.", "Our DFT code, r²SCAN+rVV10+SOC single point with band energies (15 atoms, 16 k-points, bands at 11 k-points): 15 s on 16 vCPUs (AMD EPYC).", "Together these used 22 vCPU-minutes."]}}